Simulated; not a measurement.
{"formula": "V4MoMn5", "space_group": "P4/mmm", "property": "optical response and colour of a metal", "method": {"name": "r²SCAN", "program": "dft", "known_error": "In our tests on 21 metals, its reflectance near 633 nm missed the measured one by 4 percentage points in the median, but by 19 to 28 in copper, TiN and AuAl₂, and in an earlier test by 38 in VN."}, "notes": ["The spectrum is that of independent particles, without local fields or spin–orbit coupling. The free electrons' damping isn't calculated, but taken as 0.1 eV. The transitions between bands are smeared by 0.1 eV, and their lifetimes, which would smooth peaks and dips, are left out.", "A reflectance is a flat surface's at normal incidence, and the colour is that of its mirror reflection in daylight. They and ε are means over polarisations. The film is free-standing and has that mean ε, and the sunlight is AM1.5G. The sphere is far smaller than the wavelength, and a value for a range is a mean over photon energy. The dip is the lowest clear local minimum from 390 to 750 nm, and its place is only rough.", "These are the figures of the magnetic order that is given, and can change much with that order. The plasma energy and colour can be far off if the moments are false.", "The lowest plasmon is taken as the first energy at which ε₁ rises through zero with an ε₂ under 2, or under 5 if that zero is sharp. The strongest peak of energy loss can lie far higher. Over 8 eV ε₁ often grazes zero, so the plasmon can be many eV wide, and another zero could have counted. Its energy hasn't been tested against measurement.", "The remaining notes are on the crystal's structure and ground state.", "r²SCAN can give a metal moments that are too large, or that the real one lacks, and can choose the wrong order.", "r²SCAN's large moments on V made several metals' volumes over 5% too large in our tests."], "structure": {"cell": {"a": 2.97, "c": 15.155}, "sites": [["V", "2g", 0, 0, 0.2036], ["V", "2g", 0, 0, 0.4012], ["Mo", "1a", 0, 0, 0], ["Mn", "1d", 0.5, 0.5, 0.5], ["Mn", "2h", 0.5, 0.5, 0.1065], ["Mn", "2h", 0.5, 0.5, 0.3031]], "relaxed_in": "r²SCAN", "starting_structure": "a calculated one from the Alexandria database"}, "values": {"unscreened_plasma_energy_of_free_electrons_eV": 4.21, "least_unscreened_plasma_energy_over_polarisations_eV": 3.66, "polarisation_of_plasmon_and_onset": "across c", "lowest_plasmon_eV": 11.25, "interband_onset_eV": null, "reflectance_percent": {"450 nm": 48, "550 nm": 47, "633 nm": 49, "650 nm": 49}, "permittivity_at_633_nm": {"ε1": 5.6, "ε2": 19}, "dip_in_reflectance": {"wavelength_nm": 520, "reflectance_percent": 46}, "interband_ε2": {"0.5 eV": 60, "0.75 eV": 38, "1 eV": 26, "1.25 eV": 26, "1.5 eV": 22, "2 eV": 18, "3 eV": 25, "5 eV": 11}, "colour_CIELAB": {"L*": 75, "a*": 2, "b*": -1, "C*": 2}, "sunlight_absorbed_by_an_opaque_piece_percent": 44, "daylight_through_a_10_nm_film_percent": 24, "width_of_hyperbolic_range_eV": 0.0, "absorption_of_a_small_sphere_in_water_um2_per_um3": {"400 to 700 nm": 9.7, "700 to 1350 nm": 5.7}, "mean_interband_ε2_from_800_to_2500_nm": 32}, "ground_state": {"method": "r²SCAN", "program": "dft", "energy_above_hull_meV_per_atom": 52, "magnetic_order": "ferrimagnetic"}, "notes_on_the_results": {"notes": ["The free electrons' plasma energy is 4.21 eV (4.5 across c and 3.7 along c). The plasmon is given for light polarised across c, where the crystal conducts best. That polarisation's ε₁ first rises through zero at 1.56 eV, but with an ε₂ of 22 that is too damped to count as a plasmon. The lowest zero that is sharp, or has little loss, is the plasmon at 11.25 eV.", "Up to 8 eV, the mean ε₂ of the transitions between bands has local peaks of 27 at 3.2 eV and 4.2 at 7.4 eV. For light polarised across c, the ε₂ of the transitions between bands is already over 1 at 0.3 eV, the lowest energy that is looked at, so no onset is given. A clear window, in which it stays under 1 just above the plasmon, is looked for only where the plasmon lies under 5 eV.", "The absorption of a small sphere of it in water has no strong, clear peak between 0.5 and 5 eV, but rises to 42 μm² per μm³ by 5 eV. The sphere's plasmon needs ε₁ near −3.5 and a small ε₂.", "From 1.13 eV to 1.56 eV, ε₁ is negative for one polarisation and positive for another, and that is the widest of several such stretches. But to count as hyperbolic it has to be larger in size than ε₂ in both, and no such range is 0.05 eV wide. Within that stretch it comes nearest at 1.16 eV, where ε is −1.9 + 27i across c and 1.6 + 22i along c."]}, "run_times": {"this_property": ["r²SCAN single point with independent-particle optics (10 atoms, 676 k-points, 338-point k-mesh for the optics, 169 bands, k·p interpolation between the k-points, spin-polarised): 4.4 min on 4 vCPUs (AMD EPYC)."]}}